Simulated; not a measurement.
{"formula": "Cs3Sb2(NO3)3F6", "space_group": "C2/c", "property": "Bader charges", "method": {"name": "r²SCAN, with Bader's analysis of the density", "program": "our DFT code", "known_error": "In our tests on over 100 crystals, our DFT code's and VASP's mean charges of an element differed by 0.01 e in the median, and by about 0.3 e at most, in perchlorates, where our DFT code's match a calculation with all the electrons."}, "notes": ["Sites are numbered by element in the order of the structure's list, and are given only where an element's atoms differ by 0.05 e or more.", "A Bader charge is not an oxidation state: in a salt it's usually smaller, and in an alloy it also counts how the atoms share the space.", "Our own script averages the atoms' charges, and gives any maximum of the density on a bond between two like atoms of a non-metal or metalloid to those atoms.", "The values leave out spin–orbit coupling.", "The remaining notes are on the crystal's structure and ground state.", "The gap in r²SCAN is typically 20 to 30% too narrow, by our tests."], "structure": {"cell": {"a": 22.103, "b": 7.617, "c": 9.897, "beta": 90.56}, "sites": [["Cs", "4a", 0, 0, 0], ["Cs", "8f", 0.1868, 0.1312, 0.3442], ["Sb", "8f", 0.1145, 0.3529, 0.7201], ["N", "4e", 0, 0.3868, 0.25], ["N", "8f", 0.1872, 0.3676, 0.9941], ["O", "4e", 0, 0.5556, 0.25], ["O", "8f", 0.0439, 0.3082, 0.2016], ["O", "8f", 0.1525, 0.2444, 0.9575], ["O", "8f", 0.1928, 0.4031, 0.1173], ["O", "8f", 0.2149, 0.4545, 0.9079], ["F", "8f", 0.073, 0.1281, 0.7496], ["F", "8f", 0.0892, 0.3351, 0.5296], ["F", "8f", 0.1833, 0.2078, 0.6625]], "relaxed_in": "r²SCAN", "starting_structure": "a measured one from the Crystallography Open Database"}, "values": {"mean_charges_e": {"Cs": 0.94, "Sb": 2.19, "N": 0.88, "O": -0.58, "F": -0.77}, "charges_of_unlike_sites_e": {"O1": -0.63, "O2": -0.55, "O3": -0.6, "O4": -0.6, "O5": -0.56}, "mean_basin_volumes_Å3": {"Cs": 36.5, "Sb": 17.9, "N": 5.8, "O": 16.0, "F": 16.7}}, "ground_state": {"method": "r²SCAN", "program": "our DFT code", "energy_above_hull_meV_per_atom": 87, "magnetic_order": "none"}, "notes_on_the_results": {"notes": ["The basins leave out 2% of the cell, where the density is under 0.001 electrons per bohr³."]}, "run_times": {"this_property": ["Our DFT code, r²SCAN single point with Bader charges (46 atoms, 50 k-points): 33 s on 16 vCPUs (AMD EPYC)."]}}